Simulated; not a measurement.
{"formula": "Pb3HgO3", "space_group": "R-3", "property": "relaxed structure and formation energy", "method": {"name": "r²SCAN+rVV10", "program": "dft"}, "notes": ["A learned potential took the relaxation's first steps, and DFT finished it. No distortion of lower symmetry was looked for, except any that an order of spins or orbitals brings, so the crystal may be unstable against one.", "The values with spin–orbit coupling rest on a further run, with no atom moved. All the others leave it out. In our tests on four compounds of Pb, formation energies lay 0.12 eV per atom below measured enthalpies on average without the coupling, and 0.03 below with it.", "The hull is built from a list of measured and predicted phases of these elements, in the same method. Most of those were relaxed by a learned potential and then loosely by DFT, which in a few left the potential's cell as it was.", "Without spin–orbit coupling, which lowers free atoms of Tl, Pb, Bi and Po, the cohesive energy is too high.", "The formation energy is relative to fcc Pb, solid Hg and O₂ molecules.", "Our list of phases has no other structure of this formula, so none was compared.", "The gap in r²SCAN+rVV10 is typically 20 to 30% too narrow, by our tests.", "With spin–orbit coupling a gap in r²SCAN+rVV10 is usually too narrow, so it needn't be nearer the real one than the gap without."], "structure": {"cell": {"a": 6.992, "c": 23.428}, "sites": [["Pb", "18f", 0.0125, 0.3557, 0.0601], ["Hg", "6c", 0, 0, 0.1661], ["O", "18f", 0.0268, 0.7358, 0.7008]], "relaxed_in": "r²SCAN+rVV10", "before_relaxation": {"source": "a calculated one from the Alexandria database", "space_group": "R-3", "cell": {"a": 7.221, "c": 25.977}, "sites": [["Pb", "18f", 0.0026, 0.35, 0.0541], ["Hg", "6c", 0, 0, 0.1667], ["O", "18f", 0.0215, 0.7309, 0.6984]]}}, "values": {"formation_energy_eV_per_atom": -0.994, "energy_above_hull_meV_per_atom": 96, "cohesive_energy_eV_per_atom": 3.65, "band_gap_eV": 2.07, "gap_is_direct": false, "least_direct_gap_eV": 2.11, "density_g_per_cm3": 8.74, "volume_Å3_per_atom": 23.61, "magnetic_order": "none", "formation_energy_with_spin_orbit_eV_per_atom": -0.886, "band_gap_with_spin_orbit_eV": 1.95, "least_direct_gap_with_spin_orbit_eV": 2.0, "dimensions_of_bonding": 3, "is_polar": false, "nearest_neighbours_Å": {"Pb–O": 2.21, "Pb–Hg": 3.43}, "neighbours": {"Pb": "4 O (3 at 2.21 to 2.30 and 1 at 2.79 Å) and 2 Hg at 3.43 and 3.48 Å [PbO₄, all to one side, with angles of 69 to 131°]", "Hg": "6 Pb (3 at 3.43 and 3 at 3.48 Å)", "O": "4 Pb (3 at 2.21 to 2.30 and 1 at 2.79 Å)"}, "shortest_distances_of_other_pairs_Å": {"Pb–Pb": 3.52}, "lowest_mixture_of_other_formulas": [{"formula": "PbO", "space_group": "P4/nmm", "share_of_atoms": 0.857, "formation_energy_eV_per_atom": -1.271, "structure_is_from": "the Materials Project"}, {"formula": "Hg", "share_of_atoms": 0.143}], "energy_above_that_mixture_meV_per_atom": 96}, "notes_on_the_results": {"notes": ["Through its 4 O, Pb shares edges with 3 Pb, and corners with 6 Pb (Pb–O–Pb 97 to 128°). That count leaves out Hg.", "The crystal's strongest bonds, judged by their lengths, formed layers before its relaxation, and now form a three-dimensional network. A bond that joins them, Pb–Hg, has shortened from 3.76 to 3.43 Å.", "No moments survive from a start with parallel spins.", "The band gap is indirect, from a point near k = (0.06, 0.25, 1.35) to the zone-boundary point k = (0, 0.5, 1). At their nearest, the two edges' k-points lie 0.25 Å⁻¹ apart. The least direct gap lies at the zone-boundary point k = (0, 0.5, 1). Here k is in the reciprocal axes of the conventional cell."], "on_the_method": {"known_error": "On compounds with a large volume per atom in our tests, it missed measured formation enthalpies by 0.06 eV per atom and volumes by 1.7% on average. Its competing phases and elements may have used any of our builds. Put on one zero, their energies agreed within 0.13 meV per atom in nine of ten, but about one magnetic run in fifty ended in another state."}}, "run_times": {"relaxation_and_ground_state": ["The learned potential PET-MAD, first guess at the structure, which DFT may not use (14 atoms): 10 s on 4 vCPUs (Intel Xeon).", "r²SCAN+rVV10 single point, 2 runs (14 atoms, 25 k-points): 4 s and 6 s (spin-polarised) on 4 vCPUs (AMD EPYC).", "r²SCAN+rVV10 relaxation, 2 runs (14 atoms): 5 s (25 k-points, 7 steps) and 6 s (162 k-points, 2 steps) on 16 vCPUs (AMD EPYC).", "r²SCAN+rVV10 single point with band energies, 2 runs (14 atoms, 32 k-points): 5 s (bands at 52 k-points) and 5 s (bands at 38 k-points) on 16 vCPUs (AMD EPYC).", "r²SCAN+rVV10 single point with band energies (14 atoms, 32 k-points, bands at 15 k-points): 7 s on 4 vCPUs (AMD EPYC).", "r²SCAN+rVV10+SOC single point with band energies, 2 runs (14 atoms, 25 k-points): 5 s (bands at 9 k-points) and 7 s (with a search for the band edges over many further k-points) on 16 vCPUs (AMD EPYC).", "Together these used 11 vCPU-minutes."]}}